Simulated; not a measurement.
{"formula": "NdPd3S4", "space_group": "Pm-3n", "property": "phonon spectrum", "method": {"name": "harmonic phonons by finite displacements in r²SCAN", "program": "Our DFT code for the forces and phonopy 4.13 for the interpolation, with our own scripts for the force constants and sums", "known_error": "In our tests on crystals that r²SCAN makes metals without moments, the entropy at 298 K was typically 2% from the measured one and at worst 13% too low (13 crystals), the highest optical frequency at Γ, without any longitudinal shift, typically 4% and at worst 14% (14), and the zone's boundary wasn't tested."}, "notes": ["The force constants are from frozen waves at 4 distinct wavevectors, on a superlattice that is at least 13 Å across.", "The electrons are smeared by 0.15 eV, which weakens any anomaly that comes from the Fermi surface.", "The sums over the modes are given whether or not the crystal survives to each temperature, and leave out anharmonicity, thermal expansion and the electrons' part.", "The sums also lack the part of the 4f electrons that are held in the core.", "The k-points can move a metal's low modes far: in our tests a denser mesh raised one by half in one metal, and made a large imaginary one real in another.", "An instability that the Fermi surface causes between the calculated wavevectors could be missed, as could a weak one to a uniform strain.", "The Debye temperature is that of a Debye spectrum with the same mean frequency, and can lie far from the usual one, which rests on the sound waves.", "The dispersion's lines are in the reciprocal axes of the conventional cell, and run from Γ up to the wave that doubles the primitive cell. A point with * is interpolated, which is least sure for the lowest branches, and can make a real mode imaginary.", "Our tests of these vibrations against measurement had no crystal with a partly filled 4f shell in the core.", "The remaining notes are on the crystal's structure and ground state.", "Nd is calculated as trivalent, with its 4f electrons held in the core, so their moment and levels are left out. Its PAW file is pslibrary's, regenerated with an added f projector that was set by agreement with VASP."], "structure": {"cell": {"a": 6.735}, "sites": [["Nd", "2a", 0, 0, 0], ["Pd", "6c", 0.25, 0, 0.5], ["S", "8e", 0.25, 0.25, 0.25]], "relaxed_in": "r²SCAN", "starting_structure": "a calculated one from the Materials Project"}, "values": {"has_imaginary_modes": false, "highest_frequency_cm-1": 353, "optical_frequencies_at_gamma_cm-1": [52, 62, 62, 62, 71, 71, 93, 93, 93, 108, 108, 108, 108, 108, 108, 133, 133, 133, 169, 169, 169, 183, 243, 243, 243, 247, 247, 247, 269, 269, 300, 300, 300, 309, 309, 309, 311, 317, 317, 317, 332, 332, 332, 353, 353], "frequencies_at_zone_boundary_cm-1": {"X": [45, 45, 66, 66, 73, 73, 79, 79, 83, 83, 87, 87, 90, 90, 114, 114, 117, 117, 129, 129, 138, 138, 176, 176, 218, 218, 248, 248, 249, 249, 282, 282, 286, 286, 289, 289, 309, 309, 313, 313, 318, 318, 318, 318, 335, 335, 339, 339], "M": [51, 52, 56, 65, 69, 70, 70, 74, 74, 89, 92, 92, 93, 106, 111, 116, 116, 121, 142, 142, 145, 149, 149, 167, 215, 215, 238, 238, 249, 253, 285, 287, 287, 295, 295, 301, 303, 307, 308, 308, 318, 318, 320, 323, 330, 330, 332, 334], "R": [76, 76, 76, 76, 76, 76, 83, 83, 83, 83, 83, 83, 102, 102, 102, 102, 136, 136, 136, 136, 136, 136, 163, 163, 249, 249, 249, 249, 249, 249, 265, 265, 307, 307, 307, 307, 307, 307, 316, 316, 316, 316, 316, 316, 316, 316, 316, 316]}, "dispersion_cm-1": {"(ζ, 0, 0)": {"ζ = 0": [0, 0, 0, 52, 62, 62, 62, 71, 71, 93, 93, 93, 108, 108, 108, 108, 108, 108, 133, 133, 133, 169, 169, 169, 183, 243, 243, 243, 247, 247, 247, 269, 269, 300, 300, 300, 309, 309, 309, 311, 317, 317, 317, 332, 332, 332, 353, 353], "ζ = 1/4*": [26, 26, 57, 58, 68, 68, 68, 74, 76, 88, 88, 99, 101, 101, 103, 111, 111, 113, 127, 131, 131, 162, 173, 173, 194, 238, 245, 245, 248, 248, 258, 271, 275, 296, 304, 304, 304, 306, 310, 310, 316, 316, 318, 327, 327, 333, 348, 348], "ζ = 1/2": [45, 45, 66, 66, 73, 73, 79, 79, 83, 83, 87, 87, 90, 90, 114, 114, 117, 117, 129, 129, 138, 138, 176, 176, 218, 218, 248, 248, 249, 249, 282, 282, 286, 286, 289, 289, 309, 309, 313, 313, 318, 318, 318, 318, 335, 335, 339, 339]}, "(ζ, ζ, 0)": {"ζ = 0": [0, 0, 0, 52, 62, 62, 62, 71, 71, 93, 93, 93, 108, 108, 108, 108, 108, 108, 133, 133, 133, 169, 169, 169, 183, 243, 243, 243, 247, 247, 247, 269, 269, 300, 300, 300, 309, 309, 309, 311, 317, 317, 317, 332, 332, 332, 353, 353], "ζ = 1/4*": [35, 40, 61, 63, 71, 71, 73, 77, 80, 83, 86, 92, 101, 104, 106, 110, 111, 116, 119, 132, 140, 162, 168, 172, 201, 232, 243, 246, 247, 247, 268, 275, 280, 299, 300, 301, 305, 307, 309, 311, 315, 316, 322, 323, 327, 331, 343, 344], "ζ = 1/2": [51, 52, 56, 65, 69, 70, 70, 74, 74, 89, 92, 92, 93, 106, 111, 116, 116, 121, 142, 142, 145, 149, 149, 167, 215, 215, 238, 238, 249, 253, 285, 287, 287, 295, 295, 301, 303, 307, 308, 308, 318, 318, 320, 323, 330, 330, 332, 334]}, "(ζ, ζ, ζ)": {"ζ = 0": [0, 0, 0, 52, 62, 62, 62, 71, 71, 93, 93, 93, 108, 108, 108, 108, 108, 108, 133, 133, 133, 169, 169, 169, 183, 243, 243, 243, 247, 247, 247, 269, 269, 300, 300, 300, 309, 309, 309, 311, 317, 317, 317, 332, 332, 332, 353, 353], "ζ = 1/4*": [50, 50, 64, 66, 66, 71, 72, 72, 88, 91, 95, 95, 96, 106, 106, 110, 110, 115, 115, 128, 151, 163, 165, 165, 210, 227, 244, 244, 248, 248, 274, 282, 282, 294, 304, 304, 305, 307, 310, 310, 315, 315, 321, 321, 327, 327, 340, 340], "ζ = 1/2": [76, 76, 76, 76, 76, 76, 83, 83, 83, 83, 83, 83, 102, 102, 102, 102, 136, 136, 136, 136, 136, 136, 163, 163, 249, 249, 249, 249, 249, 249, 265, 265, 307, 307, 307, 307, 307, 307, 316, 316, 316, 316, 316, 316, 316, 316, 316, 316]}}, "density_of_states": {"bin_width_cm-1": 20, "percent_of_modes": [0, 1, 3, 13, 9, 11, 5, 4, 4, 0, 2, 2, 8, 2, 8, 17, 9, 1]}, "mean_frequency_cm-1": 196, "mean_frequency_by_element_cm-1": {"Nd": 91, "Pd": 130, "S": 271}, "debye_temperature_of_the_mean_frequency_K": 376, "widest_gap_cm-1": 7, "branch_groups": [{"branches": 24, "range_cm-1": [0, 176], "kinetic_energy_percent": {"Pd": 66, "Nd": 24, "S": 10}}, {"branches": 24, "range_cm-1": [183, 353], "kinetic_energy_percent": {"S": 90}}], "zero_point_energy_meV_per_atom": 36.4, "vibrational_free_energy_meV_per_atom": {"50 K": 36, "100 K": 32, "200 K": 14, "298 K": -14, "600 K": -142, "1000 K": -371}, "vibrational_entropy_J_per_K_mol_atoms": {"50 K": 3.8, "100 K": 10.9, "200 K": 23.1, "298 K": 31.8, "600 K": 48.4, "1000 K": 60.9}, "isochoric_heat_capacity_J_per_K_mol_atoms": {"50 K": 7.0, "100 K": 13.9, "200 K": 20.6, "298 K": 22.8, "600 K": 24.4, "1000 K": 24.7}, "isochoric_specific_heat_at_298_K_J_per_g_K": 0.308, "mean_on_site_force_constant_N_per_m": {"Nd": 85, "Pd": 140, "S": 148}, "rms_displacement_along_one_axis_at_298_K_Å": {"Nd": 0.094, "Pd": 0.093, "S": 0.085}, "rms_displacement_along_one_axis_at_0_K_Å": {"Nd": 0.038, "Pd": 0.04, "S": 0.048}}, "ground_state": {"method": "r²SCAN", "program": "our DFT code", "energy_above_hull_meV_per_atom": 0, "magnetic_order_without_4f_moments": "none"}, "notes_on_the_results": {"notes": ["The zone's boundary is listed only where a wave doubles the cell. The softest mode there has 68% of its kinetic energy on Pd and 28% on S, and moves the atoms mostly across the wavevector. Pd moves furthest."]}, "run_times": {"this_property": ["Our DFT code, r²SCAN single point (16 atoms, 432 k-points): 38 s on 4 vCPUs (Intel Xeon).", "Our DFT code, r²SCAN single point, 14 runs: from 85 s (16 atoms, 432 k-points) to 7.5 min (32 atoms, 216 k-points) on 16 vCPUs, summing to 56 min.", "phonopy, phonon spectrum and thermal properties from given force constants (16 atoms): 1 s on 4 vCPUs (AMD EPYC).", "phonopy, phonon density of states from given force constants (16 atoms): 1 s on 4 vCPUs (AMD EPYC).", "phonopy, phonon dispersion from given force constants (16 atoms): 2 s on 4 vCPUs (AMD EPYC).", "Together these used 15 vCPU-hours."]}}